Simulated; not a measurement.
{"series": "Loss of NMe2 from B(NMe2)ₙ(NH2)₃₋ₙ as a radical, in the gas", "what_changes": "the number of NMe2 ligands, n", "about": "These values are gathered from the members' own records, and the series may have further members that aren't given here. A pair of members is compared in the methods that have both. The methods disagree on it if two put it in opposite orders, each by more than any stated margin, and it's otherwise too close to tell if one is within that margin. Signs are counted likewise. A percentage is null where the mean size is within the margin. Agreement between methods doesn't show that they're right.", "quantities": [{"quantity": "the reaction's enthalpy at 298 K, in kJ/mol", "methods_and_checks": ["Single points, in Gaussian bases, on PBE0-D3(BJ) structures, with shared vibrational and spin–orbit terms. CCSD(T) is in a triple-zeta basis, with MP2's correction to quadruple zeta. A member may never have been made. The check that follows covers only the members that are marked as within it. On 36 measured main-group bond enthalpies (nearly all to H, halogens or alkyls, and none of them to Ga or In), ωB97M-V is off by a mean of 10 kJ/mol (3.1%), and passes the marks that were set beforehand."], "members": [{"member": "B(NH2)2(NMe2)", "ωB97M-V": 472.1, "PBE0-D3(BJ)": 447.2, "r²SCAN-D4": 427.3, "ωB97M(2)": 472.6, "CCSD(T)": 468.9}, {"member": "B(NH2)(NMe2)2", "ωB97M-V": 464.7, "PBE0-D3(BJ)": 437.5, "r²SCAN-D4": 418.3, "ωB97M(2)": 463.0, "CCSD(T)": 458.8}], "agreement": {"margin": 4.0, "all methods": {"on_each_member's_sign": {"agree": 2, "disagree": 0}, "on_each_pair's_order": {"agree": 1, "disagree": 0}}, "PBE0-D3(BJ) against ωB97M-V": {"on_each_member's_sign": {"agree": 2, "disagree": 0}, "on_each_pair's_order": {"agree": 1, "disagree": 0}, "mean_difference": -26.1, "mean_absolute_difference_as_percent_of_the_mean_size": 5.6, "mean_absolute_difference_in_changes_between_members_as_percent_of_their_mean_size": 31.1}, "r²SCAN-D4 against ωB97M-V": {"on_each_member's_sign": {"agree": 2, "disagree": 0}, "on_each_pair's_order": {"agree": 1, "disagree": 0}, "mean_difference": -45.6, "mean_absolute_difference_as_percent_of_the_mean_size": 9.7, "mean_absolute_difference_in_changes_between_members_as_percent_of_their_mean_size": 21.6}, "ωB97M(2) against ωB97M-V": {"on_each_member's_sign": {"agree": 2, "disagree": 0}, "on_each_pair's_order": {"agree": 1, "disagree": 0}, "mean_difference": -0.6, "mean_absolute_difference_as_percent_of_the_mean_size": 0.2, "mean_absolute_difference_in_changes_between_members_as_percent_of_their_mean_size": 29.7}, "CCSD(T) against ωB97M-V": {"on_each_member's_sign": {"agree": 2, "disagree": 0}, "on_each_pair's_order": {"agree": 1, "disagree": 0}, "mean_difference": -4.55, "mean_absolute_difference_as_percent_of_the_mean_size": 1.0, "mean_absolute_difference_in_changes_between_members_as_percent_of_their_mean_size": 36.5}}}, {"quantity": "the length of the bond that breaks, in Å", "methods_and_checks": ["Relaxed in PBE0-D3(BJ), in the DFT code. On 33 measured gas-phase bond lengths, PBE0-D3(BJ) is off by a mean of 0.009 Å (0.5%), and passes the marks that were set beforehand."], "members": [{"member": "B(NH2)2(NMe2)", "PBE0-D3(BJ)": 1.428}, {"member": "B(NH2)(NMe2)2", "PBE0-D3(BJ)": 1.435}]}]}